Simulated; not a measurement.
{"formula": "Ta2N3", "space_group": "Pnma", "property": "surface energy and work function", "of": {"face": "(1 0 0)", "termination": "N, with Ta at 0.21 Å and N at 0.81 Å beneath it as cut"}, "method": {"name": "r²SCAN on a slab", "program": "dft", "known_error": "In our r²SCAN tests, work functions were 0.2 eV too low on average and up to 0.7 (37 faces of 16 crystals), and five elements' mean surface energies within 21% of measurement; compounds' are untested."}, "notes": ["The surface stress is rough: in our test on one face of a metal, it went from 0.8 to 1.9 N/m with the mesh and the thickness.", "The cut breaks 32.9 Ta–N (2.13 to 2.59 Å) and 24.7 Ta–Ta (3.10 to 3.14 Å) bonds per nm², for the two new faces together.", "The slab is bare and stoichiometric. A learned potential (PET-OMat) chose its cut and starting positions, from which r²SCAN relaxed it. A reconstruction may have been missed, and no other thickness was tried.", "The values leave out spin–orbit coupling."], "values": {"surface_energy_J_per_m2": 1.77, "work_function_eV": 5.23, "tensile_surface_stress_averaged_over_directions_N_per_m": -1.0, "outer_atoms_move_out_from_slab_middle_A": {"N": 0.49}}, "structure": {"cell": {"a": 8.19, "b": 2.981, "c": 8.148}, "sites": [["Ta", "4c", 0.021, 0.25, 0.1869], ["Ta", "4c", 0.1939, 0.25, 0.5051], ["N", "4c", 0.121, 0.25, 0.9515], ["N", "4c", 0.2803, 0.25, 0.1998], ["N", "4c", 0.4535, 0.25, 0.8747]], "relaxed_in": "r²SCAN", "starting_structure": "a calculated one from the Materials Cloud three-dimensional crystals database, as copied in the data set Massive Atomic Diversity", "slab": {"atoms": 40, "thickness_A": 16.4, "surface_cell": {"a": 2.98, "b": 8.15, "gamma": 90.0}}}, "ground_state": {"method": "r²SCAN", "program": "dft", "energy_above_hull_meV_per_atom": 55, "magnetic_order": "none"}, "run_times": {"this_property": ["The learned potential PET-OMat, first guess at the structure, which DFT may not use (20 atoms): 12 s on 4 vCPUs (AMD EPYC).", "The learned potential PET-OMat, screening and relaxations of candidate slabs, 4 runs: from 72 s (at most 200 atoms, 1 face) to 5.7 min (at most 112 atoms, 12 faces) on 16 vCPUs, summing to 9.5 min.", "r²SCAN relaxation in a fixed cell, 3 runs (40 atoms, cell with vacuum): from 6.0 min (52 k-points, 9 steps) to 17 min (65 k-points, 24 steps) on 16 vCPUs (Intel Xeon), summing to 31 min.", "r²SCAN single point, 6 runs: from 19 s (20 atoms, 1,064 k-points) to 77 s (40 atoms, 133 k-points, cell with vacuum) on 16 vCPUs, summing to 4.9 min.", "Together these used 12 vCPU-hours.", "These runs were for 3 cuts of its faces together."]}}